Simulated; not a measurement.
{"formula": "Mg3Al2Si3O12", "space_group": "Ia-3d", "property": "the electronic and static permittivities, Born charges and optical vibrations at Γ", "method": {"name": "the dielectric response, starting from the crystal as relaxed in r²SCANh", "program": "our DFT code", "run_in": "r²SCANh", "as_run": ["Our DFT code calculated the response to a field and the vibrations at Γ by perturbation theory in r²SCANh, for the relaxed crystal. The force constants come from a coarser k-mesh than usual, and are corrected by the change that r²SCAN shows between the two."], "by_quantity": ["birefringence: r²SCANh, of the electrons alone, at long wavelengths; in size", "refractive index: r²SCANh, of the electrons alone, at long wavelengths"], "in_general": "Perturbation theory gives the electronic permittivity and, except in most magnets, the Born charges. Where it can't take the ground state's functional, another stands in. Harmonic vibrations give the ions' part. Against measurements, r²SCAN's electronic permittivity was typically 5% off (HSE06's 2%), at worst 31% high or 66% low, and the top frequency 3%. Across 120 crystals, r²SCAN's static permittivity was typically 4% off below 20, and 21% above. Our DFT code gives the electrons' response and force constants. A repeat uses VASP. Our own scripts take slopes where runs give only forces or Berry phases, impose symmetry and sum rules, find the modes, and apply Gonze and Lee's formulas."}, "notes": ["Our DFT code calculated the response to a field and the vibrations at Γ by perturbation theory in r²SCANh, for the relaxed crystal. The force constants come from a coarser k-mesh than usual, and are corrected by the change that r²SCAN shows between the two."], "structure": {"cell": {"a": 11.42}, "sites": [["Mg", "24c", 0.125, 0, 0.25], ["Al", "16a", 0, 0, 0], ["Si", "24d", 0.375, 0, 0.25], ["O", "96h", 0.033, 0.5506, 0.3467]], "relaxed_in": "r²SCANh", "starting_structure": "a measured one from the Crystallography Open Database"}, "values": {"electronic_permittivity": 2.86, "static_permittivity": 12.9, "refractive_index": 1.69, "birefringence": 0, "lowest_optical_vibration_at_Γ_in_cm⁻¹": 121, "highest_vibration_at_Γ_without_the_longitudinal_shift_in_cm⁻¹": 1083, "highest_vibration_at_Γ_with_the_longitudinal_shift_in_cm⁻¹": 1083}, "notes_on_the_results": {"notes": ["Electronic permittivity ε∞, with the ions held: 2.86. Well below the gap and above the vibrations, the mean gives a refractive index of 1.690.", "Born charges in e, as means over directions: Mg +2.26 (principal values +1.98, +2.39 and +2.40), Al +3.10 (principal values +2.74, +3.29 and +3.29), Si +3.09, O −1.85 (principal values −2.38, −1.62 and −1.57).", "Static permittivity, with the ions free and the cell held: 12.9. Of the 10.0 that the ions add to the mean, 3.58 comes from the vibration at 130 cm⁻¹ (kinetic energy 73% Mg, 13% O and 10% Al), 2.05 from that at 192 cm⁻¹ (79% Mg and 12% O) and 1.21 from that at 339 cm⁻¹ (43% Mg, 38% O and 12% Si). The polar vibrations' mean frequency, weighted by what each adds and taken over inverse squares, is 185 cm⁻¹.", "Optical vibrations at Γ, without the longitudinal shift, run from 121 to 1083 cm⁻¹, and number 237. The lowest one's kinetic energy is 80% Mg and 18% O, and the highest one's 62% O and 37% Si. With the field that a long polar wave brings, the polar vibrations reach 1072 cm⁻¹ at most, so the highest frequency is still the 1083 of one that isn't polar."]}, "run_times": {"this_calculation": ["Our DFT code, r²SCANh DFPT Γ-point phonons with their ground state (80 atoms, 2×2×2 k-mesh): 79 min on 32 vCPUs (AMD EPYC).", "Our DFT code, r²SCAN DFPT Γ-point phonons with their ground state, 2 runs (80 atoms): 34 s (2×2×2 k-mesh) and 1.7 min (3×3×3 k-mesh) on 16 vCPUs (AMD EPYC).", "Our DFT code, r²SCANh single point (80 atoms, 2×2×2 k-mesh): 23 s on 16 vCPUs (AMD EPYC).", "Our DFT code, r²SCANh DFPT permittivity and Born charges with their ground state (80 atoms, 2×2×2 k-mesh): 5.0 min on 32 vCPUs (AMD EPYC).", "Together these used 45 vCPU-hours."]}}